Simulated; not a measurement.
{"formula": "Y3Zn3Si", "space_group": "Imm2", "property": "electric field gradients and quadrupole couplings", "method": {"name": "r²SCAN", "program": "dft", "known_error": "In our tests on 74 crystals, none a known magnet or with a U, 83 quadrupole couplings lay typically 10% from the measured ones, but small ones can be far off, and in four salts with nearly degenerate d orbitals Fe's Mössbauer splittings were mostly 1.6 to 3 times too large."}, "notes": ["The gradients are for atoms at rest. Vzz is the tensor's principal value of largest size. A coupling is the size of eQVzz/h, for the isotope's tabulated quadrupole moment Q (Stone, IAEA, INDC(NDS)-0833, 2021). A site's number counts its element's sites in the structure's order.", "The gradients are those of the magnetic state, whose order, uneven filling of the orbitals or slight distortion can give a site a gradient or an asymmetry that the structure's symmetry forbids. Where it makes a site's atoms differ, the largest is given. An NQR line leaves out the hyperfine field of that order, which would split it.", "The remaining notes are on the crystal's structure and ground state.", "r²SCAN can give a metal moments that are too large, or that the real one lacks, and can choose the wrong order."], "caution": "Some of these results are doubtful; see the notes after them.", "values": {"sites": {"Y1": {"Vzz_1e21_V_per_m2": 0.97, "asymmetry": 0.65}, "Y2": {"Vzz_1e21_V_per_m2": 1.47, "asymmetry": 0.08}, "Y3": {"Vzz_1e21_V_per_m2": 0.56, "asymmetry": 0.44}, "Zn1": {"Vzz_1e21_V_per_m2": 2.63, "asymmetry": 0.65, "Vzz_axis": "along a", "isotope": "67Zn", "quadrupole_coupling_size_MHz": 7.76, "highest_NQR_line_MHz": 2.17}, "Zn2": {"Vzz_1e21_V_per_m2": 5.33, "asymmetry": 0.56, "Vzz_axis": "along a", "isotope": "67Zn", "quadrupole_coupling_size_MHz": 15.7, "highest_NQR_line_MHz": 4.48}, "Zn3": {"Vzz_1e21_V_per_m2": -4.79, "asymmetry": 0.85, "Vzz_axis": "along c (towards a neighbouring Si)", "isotope": "67Zn", "quadrupole_coupling_size_MHz": 14.1, "highest_NQR_line_MHz": 3.83}, "Si": {"Vzz_1e21_V_per_m2": -1.34, "asymmetry": 0.41}}}, "structure": {"cell": {"a": 4.022, "b": 4.093, "c": 18.699}, "sites": [["Y", "2a", 0, 0, 0], ["Y", "2a", 0, 0, 0.3744], ["Y", "2b", 0, 0.5, 0.1789], ["Zn", "2a", 0, 0, 0.5463], ["Zn", "2a", 0, 0, 0.8248], ["Zn", "2b", 0, 0.5, 0.7486], ["Si", "2b", 0, 0.5, 0.6203]], "relaxed_in": "r²SCAN", "starting_structure": "a calculated one from the Alexandria database"}, "ground_state": {"method": "r²SCAN", "program": "dft", "energy_above_hull_meV_per_atom": 64, "magnetic_order": "ferromagnetic", "kind_of_order_is_decided_in_this_method": false}, "notes_on_the_results": {"notes": ["At Y1, Y2, Y3 and Si, a coarser mesh of k-points may change the gradient by up to a quarter, or by 0.04 × 10²¹ V/m² where it is small.", "Where the asymmetry is near 1, Vzz's sign and axis say little.", "The remaining notes are on the crystal's structure and ground state.", "The magnetic order is undecided, since a rougher run with opposed spins, which are slight within the atomic spheres, ended near or below parallel spins and wasn't followed up."]}, "run_times": {"this_property": ["r²SCAN single point with electric field gradients, 2 runs (7 atoms, spin-polarised): 87 s (1,280 k-points) and 94 s (2,700 k-points) on 16 vCPUs (AMD EPYC)."]}}